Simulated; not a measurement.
{"formula": "NbMnPd14", "space_group": "P4/mmm", "property": "magnetocrystalline anisotropy and orbital moments", "method": {"name": "r²SCAN with spin–orbit coupling, in the projected form, by second variation, summed by tetrahedra", "program": "dft", "known_error": "On 20 ferromagnetic metals in our tests, given their measured structures and orders, it had the measured easy direction for 16 and the anisotropy constant within a factor of two for 10, but another order can reverse its sign. r²SCAN has no unique form for spins that can tilt. On 60 random magnets with small cells, in the DFT code but with smearing, older PAW data and coarser k-meshes, the spin–orbit part in its multicollinear form, which we trust less, differed from the projected form's by a median of 21%, and had the other sign for 6. In the projected form, second variation came within 10% of self-consistent runs for 56 of the 58 of those that had both."}, "notes": ["The anisotropy is for 0 K, and includes the dipolar energy. We haven't tested the orbital moments against measurements.", "An element's sites are numbered as they come in the structure.", "The remaining notes are on the crystal's structure and ground state.", "r²SCAN can give a metal moments that are too large, or that the real one lacks, and can choose the wrong order."], "caution": "Some of these results are doubtful; see the notes after them.", "values": {"anisotropy_constant_MJ_per_m3": 0.094, "anisotropy_energy_meV_per_magnetic_atom": 0.14, "easy_axis": "c", "direction_is_clear_of_the_k_point_error": false, "spin_magnetisation_T": 0.25, "orbital_moments_μB": {"spins along c": {"Nb": -0.002, "Mn": 0.015, "Pd1": 0.003, "Pd2": 0.019, "Pd3": 0.011, "Pd4": 0.004, "Pd5": 0.006}, "spins along a": {"Nb": 0.002, "Mn": 0.016, "Pd1": 0.011, "Pd2": 0.014, "Pd3": 0.014, "Pd4": 0.006, "Pd5": 0.006}}}, "structure": {"cell": {"a": 5.554, "c": 7.785}, "sites": [["Nb", "1a", 0, 0, 0], ["Mn", "1c", 0.5, 0.5, 0], ["Pd", "1b", 0, 0, 0.5], ["Pd", "1d", 0.5, 0.5, 0.5], ["Pd", "2e", 0, 0.5, 0.5], ["Pd", "2f", 0, 0.5, 0], ["Pd", "8r", 0.2486, 0.2486, 0.2443]], "relaxed_in": "r²SCAN", "starting_structure": "a calculated one from the Alexandria database"}, "ground_state": {"method": "r²SCAN", "program": "dft", "energy_above_hull_meV_per_atom": 29, "magnetic_order": "ferromagnetic", "kind_of_order_is_decided_in_this_method": false}, "notes_on_the_results": {"notes": ["Spin–orbit coupling is added to the collinear state by second variation. In r²SCAN the spin moments within atomic spheres are Nb −0.11, Mn 4.18, Pd1 −0.05, Pd2 0.08, Pd3 0.11, Pd4 0.10, Pd5 0.08 μB.", "The easy axis comes out as c. Spins at right angles to it, along a, cost 0.141 meV per magnetic atom more, so K = 0.094 MJ/m³, to within about 0.058 from the k-points and how they are summed. K is too near its error, so which direction is easier isn't settled.", "In meV per magnetic atom, the energy along a less that along c is made of −0.021 from spin–orbit coupling in second variation with smearing, +0.174 from removing the smearing and −0.012 from the dipolar fields between the atoms (without a sample's shape). Half the change in each element's spin–orbit energy is Nb −0.009, Mn −0.046, Pd +0.042. That splits what two elements cause together equally between them, and would add up to the first part if second order were exact. The shares leave out what removing the smearing adds, so they are at best a rough guide to which element causes the anisotropy.", "Orbital moments are means over a site's atoms, projected on orthogonalised (Löwdin) atomic orbitals, in second variation, and positive where parallel to the atom's spin.", "The anisotropy field 2|K|/M would be 0.95 T and the hardness 1.39, but no field, magnetic hardness or energy product is given as a value, since K's sign isn't settled.", "The dipolar part is summed over the spin density of the run without spin–orbit coupling. It leaves out each atom's field on itself, taking an atom to be all the points that lie nearest to it.", "In its projected form, r²SCAN sees the spin density only along the direction that is being tested, so a tilt of the spins away from that direction has no exchange field.", "By the DFT code's own check, second variation's spin–orbit part may be off even in sign, through terms of higher order in the coupling or too coarse a k-mesh.", "The finest k-mesh has 1,960 points. The directions' energies are summed on it by tetrahedra, which have no smearing but converge more slowly with the k-mesh. The density, the spin and orbital moments and the elements' shares have a Gaussian smearing of 0.1 eV. The PAW data and the cutoff, of 528 eV, are the defaults of the DFT code.", "The remaining notes are on the crystal's structure and ground state.", "The magnetic order is undecided, since the lowest states are too close to rank with confidence."]}, "run_times": {"this_property": ["r²SCAN single point (16 atoms, 245 k-points, spin-polarised): 50 s on 8 vCPUs (Intel Xeon).", "NumPy and SciPy, dipolar sum over the spin density: 11 s on 8 vCPUs (Intel Xeon).", "r²SCAN single point with force-theorem magnetic anisotropy, continued from the converged state (16 atoms, 245 k-points, 1,960-point k-mesh for the non-self-consistent bands, spin-polarised): 7.9 min on 8 vCPUs (Intel Xeon).", "Together these used 71 vCPU-minutes."]}}